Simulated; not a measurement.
{"step": "Ru(dmpd)2* + O* → Ru(CH3C(CH)CHC(CH2)CH3)(dmpd)* + OH*", "abbreviations": {"dmpd": "2,4-dimethylpentadienyl, C7H11"}, "face": "Ru(0001)", "about": "Part of a network of reactions for the thermal atomic layer deposition of Ru on itself. The slab was cut from the crystal at rev-vdW-DF2's lattice (a = 2.711, c = 4.276 Å), and is 6.4 Å thick, with its lowest 50% of atoms held. In rev-vdW-DF2's tests of this slab with Cl, CO and an adatom, a finer k-mesh than the energies' moved an energy of adsorption by up to 0.01 eV (0.5%), a wider cell (where the site was the same) by 0.01 eV (0.6%), and more held layers by 0.07 eV (3.3%), where the percentages are of those energies' mean size.", "method": "Plane-wave PAW DFT in our DFT code. rev-vdW-DF2 made the structures and vibrations, from starts that learned potentials proposed, and r²SCAN+rVV10, optB88-vdW and RPBE are single points on those structures. optB88-vdW is close kin to rev-vdW-DF2, so their agreement shows little, and RPBE has no dispersion, so it binds large fragments too weakly. A star marks what is adsorbed. Each fragment is alone in its cell on a clean face, where a film that grows is crowded and rough. Energies are electronic, with no zero-point energy unless they say so. The slab is Ru100, with its lowest 50 atoms held, in a cell of 1.59 nm² by 27.5 Å, with a dipole correction. Its k-mesh is 2×2 shifted for structures and 3×3 shifted for energies, which are extrapolated from a Gaussian smearing of 0.2 eV. Each energy had a search for lower electronic states. rev-vdW-DF2's also tested for a magnet, and the other methods have spin only where it found one. Wavenumbers are with the slab held still, so by the reduced mass the stretch of a bond to one of its atoms is too low, by up to about half where that atom is much the lighter. Reactants and products are each at their lowest found, and apart, from runs that aren't among those timed here. For a metal complex that any cycle doses, a whole silane, H2, O2, O3 and N2O, that is only among the forms in which it lands from the gas. Atoms count as bonded within 1.22 times the sum of their covalent radii plus 0.1 Å, and hollows of different stacking aren't told apart.", "search": "The learned potential PET-MAD began 18 scans and 40 guesses with the bonds half made, and refined the lowest, which it also tried at 24 other places. Another learned potential climbed from 32 copies of the lowest tops. A second search began from a low pose of Ru(dmpd)2* that DFT had relaxed. DFT tried 4 of the lowest paths, and a lower one may exist. Moves between sites and conformers are taken to be faster than the step. One calculator jumped between all these structures, which is the likely cause of any warning on its trajectory's energy.", "known_errors": ["Against 15 barriers of small molecules on Ru, Rh, Ir and NiAl, derived from measurements (three are those of functionals that match molecular beams, one of them RPBE), the mean absolute error was 0.41 eV (46% of the mean size) in rev-vdW-DF2, 0.50 (55%) in r²SCAN+rVV10, 0.35 (39%) in optB88-vdW and 0.16 (18%) in RPBE. On average rev-vdW-DF2 put the 7 from the gas 0.56 eV (77%) too low, the 5 splittings on the surface 0.29 eV (31%) too low and the 3 recombinations 0.28 eV (22%) too high. In rev-vdW-DF2, 29 differences between them of over 0.2 eV (0.87 on average) were 58% off, and 86% had the right sign. So rev-vdW-DF2 missed our pass mark (0.2 eV and 25%, with differences under 50% off and 85% right in sign). RPBE met it. Trends between faces are barely tested. No measured case had a halogen, a precursor or a large ligand, or was on Mo or a silicide.", "In all 26 whole reactions that were checked against tabulated enthalpies (of metal halides, carbonyls and RuO₄), all four methods put the way from the gaseous precursor to the film too far uphill, by a mean 1.6 to 1.9 eV a molecule (47% to 57% of the mean size). Their spread doesn't show this error, and how it's shared among the steps is unknown.", "A random 162 steps were searched again on PET-MAD alone, about three times as hard and from another seed. In rev-vdW-DF2 its top was over 0.1 eV lower (about 14% of a typical barrier) in 24, and that much higher in 11. Only 10 of the lower ones were converged saddles that lead to the products, and those were at most 0.5 eV lower.", "As a test of the program alone, VASP made r²SCAN+rVV10 single points on the same structures for 1099 steps of smaller fragments without spin. Its barriers differed from our DFT code's by a mean 0.004 eV (0.6% of their mean size), and by at most 0.03."], "outcome": "The top is a saddle that was converged on DFT's forces, with a negative curvature along its mode. DFT relaxations from its two sides gave the structures before and after it. Those could stop at 0.05 eV/Å, so either may be a shelf and no true minimum.", "top_above_the_reactants_eV": {"r²SCAN+rVV10": 1.64, "optB88-vdW": 1.54, "RPBE": 1.56}, "reaction_energy_eV": {"rev-vdW-DF2": -2.3, "r²SCAN+rVV10": -2.42, "optB88-vdW": -2.05, "RPBE": -1.14, "range": "1.28 eV, 65% of their mean size (0.37 eV without RPBE)", "signs": "agree"}, "rates": {"about": "By transition-state theory, at kT/h over the highest in free energy of the top and the two sides, with no tunnelling, diffusion or count of equivalent paths. Where two fragments meet, a constant is per site, and is to be multiplied by both coverages. The adsorbate's atoms vibrate harmonically on a rigid slab, with imaginary modes and those under 50 cm⁻¹ raised to that, which understates the entropy of what is loosely bound.", "°C": [200, 300, 400], "forward": {"rev-vdW-DF2_zero_point_change_to_the_top_eV": -0.13, "rev-vdW-DF2_prefactor_over_the_top_at_300_°C_per_s": "6.7e+12", "log10_rate_constant_per_s": {"rev-vdW-DF2": [-1.6, 1.0, 2.8], "r²SCAN+rVV10": [-3.4, -0.5, 1.6], "optB88-vdW": [-2.3, 0.4, 2.3], "RPBE": [-2.5, 0.2, 2.2], "range": [1.8, 1.5, 1.2], "range_without_RPBE": [1.8, 1.5, 1.2]}}, "backward": {"rev-vdW-DF2_zero_point_change_to_the_top_eV": 0.02, "rev-vdW-DF2_prefactor_over_the_top_at_300_°C_per_s": "5.0e+13", "log10_rate_constant_per_s": {"rev-vdW-DF2": [-26.8, -19.7, -14.7], "r²SCAN+rVV10": [-29.7, -22.1, -16.8], "optB88-vdW": [-24.7, -18.0, -13.3], "RPBE": [-15.2, -10.2, -6.6], "range": [14.5, 11.9, 10.2], "range_without_RPBE": [5.0, 4.1, 3.5]}}}, "in_rev-vdW-DF2": {"apart": {"Ru(dmpd)2*": "C to 1 Ru (×2); C to 3 Ru", "O*": "O to 3 Ru", "Ru(CH3C(CH)CHC(CH2)CH3)(dmpd)*": "Ru to 4 Ru; C to 2 Ru (×3); H to 1 Ru; C to 1 Ru (×4)", "OH*": "O to 3 Ru"}, "along_the_path": {"before": {"eV_against_the_top_on_the_structures_mesh": -0.83, "parting_C13–H15_Å": 1.11, "forming_H15–O38_Å": 2.5, "bonded": "C to 1 Ru (×3); O to 3 Ru"}, "top": {"eV_against_the_top_on_the_structures_mesh": 0.0, "parting_C13–H15_Å": 1.36, "forming_H15–O38_Å": 1.28, "bonded": "C to 1 Ru (×3); H to 1 Ru; O to 2 Ru"}, "after": {"eV_against_the_top_on_the_structures_mesh": -0.41, "parting_C13–H15_Å": 2.1, "forming_H15–O38_Å": 0.99, "bonded": "C to 1 Ru (×3); O to 2 Ru"}}, "at_the_top": {"bonds_to_the_slab_Å": {"C2–Ru(s)": [2.22], "C10–Ru(s)": [2.45], "C13–Ru(s)": [2.26], "H19–Ru(s)": [1.95], "O38–Ru(s)": [2.04, 2.07]}, "own_bonds_Å": {"Ru1–C2": 2.45, "Ru1–C5": 2.21, "C2–C5": 1.44, "C5–C6": 1.5, "Ru1–C10": 2.26, "C5–C10": 1.45, "Ru1–C12": 2.27, "C10–C12": 1.47, "Ru1–C13": 2.26, "C12–C13": 1.44, "C13–H15": 1.36, "C12–C16": 1.51, "C16–H19": 1.15, "Ru1–C20": 2.14, "Ru1–C23": 2.21, "C20–C23": 1.45, "C23–C24": 1.5, "Ru1–C28": 2.15, "C23–C28": 1.42, "Ru1–C30": 2.17, "C28–C30": 1.47, "Ru1–C31": 2.23, "C30–C31": 1.41, "C30–C34": 1.51}, "bader_charge_e": -0.69, "bader_charges_e": {"Ru1": 0.73, "C2": -0.23, "C5": -0.07, "C6": 0.01, "C10": -0.19, "C12": -0.1, "C13": -0.44, "C16": -0.02, "C20": -0.13, "C23": -0.06, "C24": 0.04, "C28": -0.12, "C30": -0.06, "C31": -0.11, "C34": 0.04, "O38": -0.96}, "work_function_eV": {"clean": 5.29, "with_it": 3.66}, "d_band_centre_of_the_bonded_atoms_when_clean_eV": -1.46, "largest_move_of_a_slab_atom_Å": 0.07, "wavenumbers_cm-1": "1403i 29 41 49 74 80 87 102 130 154 165 169 174 184 203 229 244 267 276 287 302 317 325 333 343 350 375 388 405 409 415 424 438 442 470 479 514 524 565 578 581 603 744 780 803 808 826 848 853 855 866 874 933 943 953 953 970 972 980 990 996 997 1004 1013 1031 1035 1080 1176 1178 1220 1273 1274 1297 1313 1325 1339 1349 1357 1362 1367 1381 1384 1401 1410 1415 1419 1430 1436 1438 1451 1466 1483 1490 2392 2651 2893 2915 2938 2939 2951 2971 2992 2992 3010 3026 3027 3034 3037 3039 3043 3045 3047 3098 3110", "structure_Å": "Ru1 0.00 0.00 3.96; C2 -1.16 -1.28 2.23; H3 -1.34 -0.19 2.16; H4 -2.01 -1.84 2.63; C5 0.13 -1.76 2.64; C6 0.24 -3.20 3.06; H7 0.11 -3.89 2.18; H8 -0.57 -3.46 3.75; H9 1.22 -3.44 3.49; C10 1.36 -1.01 2.48; H11 2.26 -1.53 2.83; C12 1.52 0.44 2.34; C13 0.44 1.40 2.25; H14 0.81 2.40 2.53; H15 -0.84 1.73 1.96; C16 2.89 0.97 2.65; H17 3.63 0.18 2.87; H18 2.84 1.68 3.50; H19 3.34 1.67 1.87; C20 1.46 0.25 5.51; H21 1.42 1.24 5.98; H22 2.48 -0.04 5.25; C23 0.60 -0.84 5.91; C24 1.14 -2.21 6.20; H25 1.45 -2.26 7.26; H26 2.04 -2.43 5.60; H27 0.40 -3.00 6.03; C28 -0.79 -0.58 5.88; H29 -1.52 -1.39 5.98; C30 -1.18 0.81 5.59; C31 -1.96 0.98 4.43; H32 -2.16 1.98 4.04; H33 -2.65 0.20 4.10; C34 -0.83 1.98 6.47; H35 -0.56 2.87 5.87; H36 -0.03 1.77 7.18; H37 -1.72 2.24 7.06; O38 -1.89 2.36 1.59; Ru(s) -1.07 -1.25 0.01; Ru(s) 1.67 -1.23 0.06; Ru(s) 0.35 1.15 0.00; Ru(s) 3.08 1.15 0.01; Ru(s) -2.43 1.17 0.02; Ru(s) -1.08 3.48 0.05"}}, "notes": ["Ru(dmpd)2* is taken as it lands from the gas, with no full bond from its Ru to the slab. A form with one may be much lower, and may be the one in which it lands on another face.", "Whatever has over nine atoms other than H is in a wider cell than the rest. Each energy is taken against its own cell's clean slab."], "run_times": ["a search for a fragment's poses with the learned potential PET-MAD (137 atoms): 585 s on 16 vCPUs (AMD EPYC).", "a search for a step's saddles with the learned potential PET-MAD, 2 runs (138 atoms): 2,806 to 3,903 s each on 16 vCPUs (AMD EPYC, Intel Xeon).", "rev-vdW-DF2 search for a saddle and its ends in our DFT code, with the learned potential PET-MAD choosing the steps, 3 runs (138 atoms): 1,480 to 22,200 s each on 16 vCPUs (AMD EPYC, Intel Xeon).", "rev-vdW-DF2 relaxation of a slab in our DFT code (100 atoms): 82 s on 16 vCPUs (AMD EPYC).", "rev-vdW-DF2 single point on a slab in our DFT code, with a search for lower electronic states, 3 runs (100 to 138 atoms): 43 to 1,656 s each on 16 vCPUs (AMD EPYC).", "r²SCAN+rVV10 single point on a slab in our DFT code, with a search for lower electronic states, 2 runs (100 to 138 atoms): 330 to 793 s each on 16 vCPUs (AMD EPYC).", "optB88-vdW single point on a slab in our DFT code, with a search for lower electronic states, 2 runs (100 to 138 atoms): 94 to 172 s each on 16 vCPUs (AMD EPYC).", "RPBE single point on a slab in our DFT code, with a search for lower electronic states, 2 runs (100 to 138 atoms): 73 to 167 s each on 16 vCPUs (AMD EPYC).", "searches for saddles and their ends with a learned potential, and not DFT (138 atoms): 39 s on one shared H100.", "rev-vdW-DF2 relaxation of a held top in our DFT code, with the learned potential PET-MAD choosing the steps (138 atoms): 296 s on 16 vCPUs (Intel Xeon).", "rev-vdW-DF2 force constants of an adsorbate by finite differences in our DFT code, 7 runs (138 atoms): 1,738 to 2,271 s each on 16 vCPUs (AMD EPYC, Intel Xeon)."]}